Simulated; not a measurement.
{"formula": "K3SmAs2S8", "space_group": "C2/c", "property": "relaxed structure and ground state", "method": {"name": "r²SCAN+D3", "program": "our DFT code", "in_general": "The crystal is relaxed with density functional theory in our DFT code, a plane-wave PAW code, using r²SCAN+D3, with spin. That is r²SCAN, a meta-GGA functional, with the D3(BJ) correction for dispersion forces. DFT starts from a learned potential's guess (PET-MAD or PET-OMat) where that lies near the starting structure, and from the starting structure too where the guess goes far. A few collinear magnetic orders are tried wherever a moment survives, and the relaxation keeps the starting symmetry unless such an order lowers it. All this is at 0 K, for perfectly ordered crystals, without zero-point energy, spin–orbit coupling or a Hubbard U. D3 adds an attraction between pairs of atoms, whose strength goes by their elements and their numbers of neighbours. It is used with Becke–Johnson damping and without its three-body term. D4 has one, but its pair terms differ too, since they depend on charges and have other fitted numbers. In the binding between layers, chains or molecules, that difference outweighed the triples in about half of 38 crystals that we compared. For some elements the pairs' strength can change abruptly with the number of neighbours, which put steps of up to 75 meV per atom in the energies of their measured crystals as we scaled the cells. Such steps turned up with Cr, Mn, Fe, Co, Ni, Ge, Mo, Tc, Ru, Pd, In, Sn, W, Re, Tl and Pb, though seldom with some of them.", "caveats": ["Sm's empty 4f level may really lie below the conduction band, and narrow the gap.", "Holding 4f in the core leaves false steps in formation energy. Beyond La's own error against measurement, our sesquioxides in plain r²SCAN are bound too weakly by 0.4 eV for each Pr, 0.25 for Nd and 0.1 for Sm, and too strongly by up to 0.1 for Tb to Er and 0.2 for Tm.", "The steps are smaller in alloys. The energy above competing phases mostly cancels these steps. A frozen 4f shell overstates the lanthanides' contraction. In our r²SCAN tests against measured cells, insulators' volumes were typically 2% too large with Pr or Nd and 1 to 2% too small with Dy to Tm, against 0.5% too large with Y, La or Lu.", "Our PAW files hold the 4f electrons of Sm in the core, as those of a trivalent ion, so its 4f moments and levels are left out unless a method treats that shell by name."]}, "notes": ["Sm is calculated as trivalent, with its 4f electrons held in the core, so their moment and levels are left out. Its PAW file is pslibrary's, regenerated by Quantum ESPRESSO 7.5's atomic code with an added f projector that was set by agreement with VASP.", "Holding 4f in the core leaves false steps in formation energy. Beyond La's own error against measurement, our sesquioxides in plain r²SCAN are bound too weakly by 0.4 eV for each Pr, 0.25 for Nd and 0.1 for Sm, and too strongly by up to 0.1 for Tb to Er and 0.2 for Tm. Gd's and Lu's, with 4f in the valence, are 0.15 and 0.2 too weak on that scale. The steps are smaller in alloys. The energy above competing phases mostly cancels these steps. A frozen 4f shell overstates the lanthanides' contraction. In our r²SCAN tests against measured cells, insulators' volumes were typically 2% too large with Pr or Nd and 1 to 2% too small with Dy to Tm, against 0.5% too large with Y, La or Lu. Sm's empty 4f level may really lie below the conduction band, and narrow the gap."], "values": {"volume_Å3_per_atom": 26.89, "density_g_per_cm3": 2.97, "formation_energy_eV_per_atom": -1.1, "band_gap_eV": 2.05, "least_direct_gap_eV": 2.18, "magnetic_order_without_4f_moments": "none"}, "structure": {"cell": {"a": 10.348, "b": 18.595, "c": 8.74, "beta": 116.44}, "sites": [["K", "4a", 0, 0, 0], ["K", "4e", 0, 0.236, 0.25], ["K", "4e", 0, 0.4953, 0.25], ["Sm", "4e", 0, 0.7436, 0.25], ["As", "8f", 0.2189, 0.3784, 0.105], ["S", "8f", 0.012, 0.3575, 0.5161], ["S", "8f", 0.1836, 0.1755, 0.6486], ["S", "8f", 0.2, 0.1712, 0.0614], ["S", "8f", 0.2455, 0.0086, 0.8718]], "relaxed_in": "r²SCAN+D3", "starting_structure": "a measured one from the Crystallography Open Database", "before_relaxation": {"space_group": "C2/c", "cell": {"a": 10.374, "b": 18.823, "c": 8.848, "beta": 117.01}, "sites": [["K", "4a", 0, 0, 0], ["K", "4e", 0, 0.2362, 0.25], ["K", "4e", 0, 0.495, 0.25], ["Sm", "4e", 0, 0.743, 0.25], ["As", "8f", 0.218, 0.3769, 0.104], ["S", "8f", 0.0129, 0.3562, 0.5177], ["S", "8f", 0.1835, 0.1768, 0.6524], ["S", "8f", 0.2008, 0.1718, 0.0593], ["S", "8f", 0.2461, 0.0115, 0.8716]]}}, "measured": ["Measured at 220 K: a = 10.374 Å, b = 18.823 Å, c = 8.848 Å and β = 117.01° (Wu et al., Inorganic Chemistry, 2006; COD 4332844). The relaxed volume is 2.2% smaller. In the measured cell, the relaxed fractional coordinates put every atom within 0.06 Å of its measured place."], "notes_on_the_results": {"notes": ["Relaxed K₃SmAs₂S₈: space group C2/c, 28 atoms in the primitive cell, 26.89 Å³ per atom, 2.97 g/cm³", "Neighbours: K1 has 8 S (4 at 3.11 to 3.20 and 4 at 3.70 to 3.71 Å). K2 and K3 have 8 S at 3.19 to 3.45 Å. Sm has 8 S at 2.82 to 3.10 Å. As has 4 S (1 at 2.13, 2 at 2.17 and 1 at 2.18 Å) [AsS₄ tetrahedron, angles 105 to 112°]. S1 and S2 have 1 As at 2.17 Å, 1 Sm at 2.82 to 2.86 Å and 3 K at 3.20 to 3.71 Å. S3 has 1 As at 2.18 Å, 2 Sm at 3.03 and 3.10 Å and 2 K at 3.39 and 3.70 Å. S4 has 1 As at 2.13 Å and 4 K at 3.11 to 3.25 Å. The shortest K–As distance is 3.74 Å.", "DFT ends in this structure both from the starting structure and from a learned potential's guess.", "Formation energy: −1.100 eV per atom, from bcc K (space group Im-3m), rhombohedral Sm (space group R-3m), grey As (space group R-3m) and orthorhombic S₈ (space group Fddd).", "Magnetism: no moments survive from a start with parallel spins. Sm's 4f moment is left out, since its 4f electrons are held in the core.", "Band gap (r²SCAN+D3): 2.05 eV, indirect, from the zone-boundary point k = (0, 1, 0) to Γ. The least direct gap is 2.18 eV, at the zone-boundary point k = (0, 1, 0). Here k is in the reciprocal axes of the conventional cell."]}, "run_times": {"this_calculation": ["The learned potential PET-OMat, first guess at the structure, which DFT may not use (28 atoms): 13 s on 4 vCPUs (AMD EPYC).", "Our DFT code, r²SCAN+D3 single point, 3 runs (28 atoms): from 10 s (16 k-points, spin-polarised) to 22 s (48 k-points) on 16 vCPUs, summing to 50 s.", "Our DFT code, r²SCAN+D3 relaxation, 2 runs (28 atoms): 11 s (16 k-points, 6 steps) and 23 s (12 k-points, 5 steps) on 16 vCPUs (AMD EPYC).", "Our DFT code, r²SCAN+D3 single point with band energies, 2 runs (28 atoms, 16 k-points): 10 s (bands at 10 k-points) and 13 s (bands at 44 k-points) on 16 vCPUs.", "s-dftd3, D3 dispersion energies at several volumes (28 atoms): 2 s on 4 vCPUs (AMD EPYC).", "Together these used 30 vCPU-minutes."]}}